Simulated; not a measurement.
{"formula": "Au6InO8Cl", "space_group": "Fm-3m", "property": "Bader charges", "method": {"name": "r²SCAN, with Bader's analysis of the density", "program": "our DFT code", "known_error": "In our tests on over 100 crystals, our DFT code's and VASP's mean charges of an element differed by 0.01 e in the median, and by about 0.3 e at most, in perchlorates, where our DFT code's match a calculation with all the electrons."}, "notes": ["A Bader charge is not an oxidation state: in a salt it's usually smaller, and in an alloy it also counts how the atoms share the space.", "Our own script averages the atoms' charges, and gives any maximum of the density on a bond between two like atoms of a non-metal or metalloid to those atoms.", "Electrons between the atoms, as in an electride, count as an atom's unless the density has a maximum there.", "The values leave out spin–orbit coupling."], "values": {"mean_charges_e": {"Au": 1.0, "In": 1.93, "O": -0.9, "Cl": -0.7}, "mean_basin_volumes_Å3": {"Au": 19.1, "In": 12.4, "O": 10.7, "Cl": 29.6}}, "structure": {"cell": {"a": 9.898}, "sites": [["Au", "24d", 0, 0.25, 0.25], ["In", "4a", 0, 0, 0], ["O", "32f", 0.137, 0.137, 0.137], ["Cl", "4b", 0.5, 0.5, 0.5]], "relaxed_in": "r²SCAN", "starting_structure": "a calculated one, made by putting other elements into a structure from the Materials Project or the Crystallography Open Database and relaxing it with the learned potential PET-OMat"}, "ground_state": {"method": "r²SCAN", "program": "our DFT code", "energy_above_hull_meV_per_atom": 91, "magnetic_order": "none"}, "notes_on_the_results": {"notes": ["The remaining notes are on the crystal's structure and ground state.", "Spin–orbit coupling takes the ground state's density of states at the Fermi level from 0.43 to 0.27 per eV per atom."]}, "run_times": {"this_property": ["Our DFT code, r²SCAN single point with Bader charges (16 atoms, 7×7×7 k-mesh): 19 s on 4 vCPUs (Intel Xeon)."]}}